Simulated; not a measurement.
{"formula": "KLiSn", "space_group": "I4/mmm", "property": "plasma frequency and Fermi velocity", "method": {"name": "r²SCAN", "program": "The DFT code and BoltzTraP2 26.3.1", "known_error": "In our tests on 28 metals, its plasma frequencies missed the measured ones by 13% in the median and were mostly too high, most of all in the magnets Fe and FeSn, at 1.7 and 2.6 times the measured."}, "notes": ["BoltzTraP2 interpolated the bands from 5061 irreducible k-points. The sums over the Fermi surface are at 300 K, without spin–orbit coupling. The plasma frequency is Drude's, unscreened. All electrons are taken to have one mean free path λ, which isn't calculated. Correlations that make electrons heavier are left out."], "structure": {"cell": {"a": 4.995, "c": 15.791}, "sites": [["K", "4e", 0, 0, 0.1766], ["Li", "4c", 0, 0.5, 0], ["Sn", "4e", 0, 0, 0.4098]], "relaxed_in": "r²SCAN", "starting_structure": "a calculated one from the Alexandria database"}, "values": {"plasma_frequency_eV": 2.97, "rms_fermi_velocity_1e5_m_per_s": 7.02, "resistivity_times_mean_free_path_1e-16_ohm_m2": 39.4, "lowest_plasma_frequency_eV": 0.4, "highest_plasma_frequency_eV": 3.62, "resistivity_times_mean_free_path_along_best_axis_1e-16_ohm_m2": 26.4, "resistivity_times_mean_free_path_along_worst_axis_1e-16_ohm_m2": null}, "ground_state": {"method": "r²SCAN", "program": "dft", "energy_above_hull_meV_per_atom": 10, "magnetic_order": "none"}, "notes_on_the_results": {"notes": ["The plasma frequency is 3.62 eV in the ab plane and 0.40 along c, with a root mean square of 2.97. On their own k-mesh, these sums have 0.22 states per eV and atom at the Fermi level.", "The resistivity times λ is 26.4 × 10⁻¹⁶ Ω m² in the ab plane and 2100 along c, with a harmonic mean of 39.4. A product of over 999 isn't given as a value, since it is only rough, and the k-mesh's noise can make it far too low."]}, "run_times": {"this_property": ["r²SCAN single point with band energies, 2 runs (6 atoms, 243 k-points): 20 s (bands at 46 k-points) and 23 s (bands at 108 k-points) on 4 vCPUs (Intel Xeon).", "r²SCAN single point with band energies, 10 runs (6 atoms, 243 k-points): from 4 s (bands at 320 k-points) to 41 s (bands at 2,531 k-points) on 16 vCPUs, summing to 2.3 min.", "BoltzTraP2, band interpolation and Boltzmann transport, 5 runs (6 atoms, 3 bands): from 3 s (108 irreducible k-points) to 31 s (1,826 irreducible k-points) on 4 vCPUs (AMD EPYC), summing to 48 s.", "BoltzTraP2, band interpolation and Boltzmann transport (6 atoms, 3 bands, 5,061 irreducible k-points): 95 s on 32 vCPUs (AMD EPYC).", "Together these used 93 vCPU-minutes."]}}